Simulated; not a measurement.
{"formula": "TaNb4Sb4", "space_group": "I4/m", "property": "Mössbauer parameters", "of": {"nucleus": "121Sb"}, "method": {"name": "r²SCAN", "program": "dft", "known_error": "In our tests its isomer shifts missed 16 measured ones by 0.5 mm/s on average, and its quadrupole couplings missed 83 measured ones of various elements, three of them Sb's, by 10% in the median."}, "notes": ["The parameters are for atoms at rest. Velocities are for the γ ray of 37.13 keV. The coupling is eQVzz, for the ground level's tabulated quadrupole moment Q of −543 mb (Stone, IAEA, INDC(NDS)-0833, 2021).", "The isomer shift is against InSb, from the density at the nucleus by a straight line that is fitted to the measured shifts of 16 sites. In our tests that line put InSb itself at +0.47 mm/s, and not at zero. How well it ranks similar crystals hasn't been tested.", "Spin–orbit coupling is left out, which can move the gradients at and beside Ta and Sb. In our tests it moved some heavy elements' by next to nothing, and Bi's in Bi₂Se₃ by over half."], "values": {"sites": {"Sb": {"isomer_shift_mm_per_s": 0.49, "quadrupole_coupling_mm_per_s": 6.87, "Vzz_1e21_V_per_m2": -15.7, "asymmetry": 0.26, "Vzz_axis": "at right angles to c (towards a neighbouring Nb)"}}}, "structure": {"cell": {"a": 10.377, "c": 3.571}, "sites": [["Ta", "2a", 0, 0, 0], ["Nb", "8h", 0.3113, 0.3727, 0], ["Sb", "8h", 0.0538, 0.2917, 0]], "relaxed_in": "r²SCAN", "starting_structure": "a calculated one, made by putting other elements into a structure from the Materials Project or the Crystallography Open Database and relaxing it with the learned potential PET-OMat"}, "ground_state": {"method": "r²SCAN", "program": "dft", "energy_above_hull_meV_per_atom": 0, "magnetic_order": "none"}, "notes_on_the_results": {"notes": ["By Löwdin's projections, Sb's valence shell holds 1.55 s and 3.41 p electrons, of which the p orbital along the axis of Vzz holds 1.22 electrons, and the two across it 1.09 each on average. These counts move charge from anions to cations, so they compare only between sites with like neighbours, and to about 0.03 electron. In our tests an imbalance of under 0.2 electron followed the gradient poorly. In a few test crystals an s electron was worth about −19 mm/s of shift, and a p electron +1."]}, "run_times": {"this_property": ["r²SCAN single point with electric field gradients, 2 runs (9 atoms): 11 s (1,029 k-points) and 19 s (2,187 k-points) on 16 vCPUs (AMD EPYC).", "r²SCAN single point (9 atoms, 648 k-points): 12 s on 16 vCPUs (AMD EPYC).", "Together these used 11 vCPU-minutes."]}}